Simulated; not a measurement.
{"formula": "Sr4Pd3Cu", "space_group": "Pmm2", "property": "relaxed structure and formation energy", "method": {"name": "r²SCAN", "program": "dft", "known_error": "On alloys and other crystals with few anions or none in our tests, it missed measured formation enthalpies by 0.05 eV per atom and volumes by 1.5% on average. Its competing phases and elements may have used one too. Put on one zero, their energies agreed within 0.13 meV per atom in nine of ten, but about one magnetic run in fifty ended in another state."}, "notes": ["A learned potential took the relaxation's first steps, and DFT finished it. No distortion of lower symmetry was looked for, except any that an order of spins or orbitals brings, so the crystal may be unstable against one.", "The hull is built from a list of measured and predicted phases of these elements, in the same method. Most of those were relaxed by a learned potential and then loosely by DFT, which in a few left the potential's cell as it was.", "In our tests the cohesive energies of 22 transition metals missed by 0.4 eV per atom on average, and a compound carries its elements' errors in proportion.", "The states at the Fermi level are averaged over about 0.1 eV.", "A label such as Sr1 counts that element's sites, in the structure's order.", "Our list of phases has no other structure of this formula, so none was compared."], "structure": {"cell": {"a": 4.299, "b": 4.466, "c": 11.442}, "sites": [["Sr", "1a", 0, 0, 0], ["Sr", "1b", 0, 0.5, 0.284], ["Sr", "1c", 0.5, 0, 0.5028], ["Sr", "1d", 0.5, 0.5, 0.7747], ["Pd", "1a", 0, 0, 0.7143], ["Pd", "1b", 0, 0.5, 0.5669], ["Pd", "1c", 0.5, 0, 0.1981], ["Cu", "1d", 0.5, 0.5, 0.0835]], "relaxed_in": "r²SCAN", "before_relaxation": {"source": "a calculated one from the Alexandria database", "space_group": "Pmm2", "cell": {"a": 4.307, "b": 4.514, "c": 11.553}, "sites": [["Sr", "1a", 0, 0, 0], ["Sr", "1b", 0, 0.5, 0.2837], ["Sr", "1c", 0.5, 0, 0.5024], ["Sr", "1d", 0.5, 0.5, 0.7747], ["Pd", "1a", 0, 0, 0.7154], ["Pd", "1b", 0, 0.5, 0.5661], ["Pd", "1c", 0.5, 0, 0.2004], ["Cu", "1d", 0.5, 0.5, 0.0819]]}}, "values": {"formation_energy_eV_per_atom": -0.484, "energy_above_hull_meV_per_atom": 6, "cohesive_energy_eV_per_atom": 3.41, "band_gap_eV": 0.0, "states_at_fermi_level_per_eV_per_atom": 0.35, "unenhanced_sommerfeld_coefficient_mJ_per_K2_per_mol_of_atoms": 0.83, "density_g_per_cm3": 5.54, "volume_Å3_per_atom": 27.46, "magnetic_order": "none", "dimensions_of_bonding": 3, "is_polar": true, "nearest_neighbours_Å": {"Pd–Cu": 2.59, "Pd–Pd": 2.8, "Sr–Pd": 3.12, "Sr–Cu": 3.14}, "neighbours": {"Sr1": "3 Pd (2 at 3.12 and 1 at 3.27 Å), 4 Cu at 3.24 Å and 6 Sr (2 at 3.94 and 4 at 4.03 Å)", "Sr2": "2 Cu at 3.14 Å, 5 Pd (1 at 3.24 and 4 at 3.25 Å) and 6 Sr (2 at 3.94 and 4 at 3.98 Å)", "Sr3": "7 Pd (4 at 3.18, 2 at 3.24 and 1 at 3.49 Å) and 6 Sr (2 at 3.83 and 4 at 3.98 Å)", "Sr4": "6 Pd (4 at 3.18 and 2 at 3.21 Å), 1 Cu at 3.53 Å and 6 Sr (2 at 3.83 and 4 at 4.03 Å)", "Pd1 and Pd2": "2 Pd at 2.80 Å (106° apart) and 7 Sr at 3.18 to 3.27 Å", "Pd3": "2 Cu at 2.59 Å (119° apart) and 7 Sr (2 at 3.12, 4 at 3.25 and 1 at 3.49 Å)", "Cu": "2 Pd at 2.59 Å (119° apart) and 7 Sr (2 at 3.14, 4 at 3.24 and 1 at 3.53 Å)"}, "lowest_mixture_of_other_formulas": [{"formula": "Sr3Pd2", "space_group": "R-3", "share_of_atoms": 0.577, "formation_energy_eV_per_atom": -0.538, "structure_is_by_analogy": true}, {"formula": "SrPd", "space_group": "Cmcm", "share_of_atoms": 0.288, "formation_energy_eV_per_atom": -0.606, "structure_is_from": "the Materials Project"}, {"formula": "SrCu13", "space_group": "Fm-3c", "share_of_atoms": 0.135, "formation_energy_eV_per_atom": -0.031, "structure_is_by_analogy": true}], "energy_above_that_mixture_meV_per_atom": 6}, "notes_on_the_results": {"notes": ["The formation energy is relative to fcc Sr (ferromagnetic in r²SCAN, unlike the real metal; the moments lower it by about 8 meV per atom), fcc Pd (ferromagnetic in r²SCAN, unlike the real metal; the moments lower it by about 10 meV per atom) and fcc Cu.", "The relaxed crystal is itself among the listed phases, one from Alexandria.", "No lower state came from starting with parallel spins."]}, "run_times": {"relaxation_and_ground_state": ["The learned potential PET-MAD, first guess at the structure, which DFT may not use (8 atoms): 27 s on 4 vCPUs (AMD EPYC).", "r²SCAN single point, 5 runs (8 atoms): from 21 s (48 k-points, spin-polarised) to 69 s (384 k-points) on 4 vCPUs (AMD EPYC), summing to 3.4 min.", "r²SCAN relaxation (8 atoms, 196 k-points, 5 steps): 20 s on 16 vCPUs (AMD EPYC).", "r²SCAN single point with band energies (8 atoms, 200 k-points, bands at 207 k-points): 23 s on 16 vCPUs (AMD EPYC).", "Together these used 27 vCPU-minutes."]}}